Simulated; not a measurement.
{"formula": "Ba4Ti11O26", "space_group": "P1", "property": "Bader charges", "method": {"name": "r²SCAN, with Bader's analysis of the density", "program": "our DFT code", "known_error": "In our tests on over 100 crystals, our DFT code's and VASP's mean charges of an element differed by 0.01 e in the median, and by about 0.3 e at most, in perchlorates, where our DFT code's match a calculation with all the electrons."}, "notes": ["Sites are numbered by element in the order of the structure's list, and are given only where an element's atoms differ by 0.05 e or more.", "A Bader charge is not an oxidation state: in a salt it's usually smaller, and in an alloy it also counts how the atoms share the space.", "Our own script averages the atoms' charges, and gives any maximum of the density on a bond between two like atoms of a non-metal or metalloid to those atoms.", "The remaining notes are on the crystal's structure and ground state.", "In a wide-gap oxide of Ti, V, Nb, Ta, Mo or W, the gap in r²SCAN is typically 0 to 15% below the measured edge of absorption, by our tests."], "caution": "The crystal's structure or ground state is in some doubt; see the notes after the results.", "structure": {"cell": {"a": 7.769, "b": 7.886, "c": 9.938, "alpha": 91.8, "beta": 113.01, "gamma": 104.22}, "sites": [["Ba", "1a", 0, 0, 0], ["Ba", "1a", 0.1627, 0.798, 0.4339], ["Ba", "1a", 0.5135, 0.9904, 0.0004], ["Ba", "1a", 0.6832, 0.7987, 0.4357], ["Ti", "1a", 0.041, 0.5591, 0.7904], ["Ti", "1a", 0.1557, 0.2394, 0.6748], ["Ti", "1a", 0.2349, 0.6603, 0.127], ["Ti", "1a", 0.3424, 0.4285, 0.4612], ["Ti", "1a", 0.3741, 0.3995, 0.0114], ["Ti", "1a", 0.4549, 0.1422, 0.3256], ["Ti", "1a", 0.5479, 0.5709, 0.7954], ["Ti", "1a", 0.6503, 0.2376, 0.6721], ["Ti", "1a", 0.843, 0.4253, 0.4583], ["Ti", "1a", 0.8507, 0.4028, 0.0109], ["Ti", "1a", 0.9528, 0.1406, 0.3227], ["O", "1a", 0.0328, 0.0519, 0.5282], ["O", "1a", 0.0934, 0.3872, 0.4763], ["O", "1a", 0.1059, 0.4229, 0.9874], ["O", "1a", 0.1617, 0.7554, 0.9326], ["O", "1a", 0.2218, 0.1618, 0.8493], ["O", "1a", 0.2239, 0.1773, 0.3409], ["O", "1a", 0.2826, 0.4999, 0.803], ["O", "1a", 0.3049, 0.5651, 0.3143], ["O", "1a", 0.3487, 0.9048, 0.2291], ["O", "1a", 0.3955, 0.2408, 0.1456], ["O", "1a", 0.4095, 0.3001, 0.6545], ["O", "1a", 0.4582, 0.6211, 0.115], ["O", "1a", 0.4684, 0.6308, 0.6014], ["O", "1a", 0.5314, 0.0482, 0.524], ["O", "1a", 0.5847, 0.3776, 0.4704], ["O", "1a", 0.5935, 0.4145, 0.9676], ["O", "1a", 0.6493, 0.78, 0.89], ["O", "1a", 0.7216, 0.1649, 0.8478], ["O", "1a", 0.7217, 0.1772, 0.3461], ["O", "1a", 0.7829, 0.4999, 0.8015], ["O", "1a", 0.812, 0.5632, 0.3306], ["O", "1a", 0.8547, 0.9266, 0.2346], ["O", "1a", 0.8853, 0.2496, 0.1446], ["O", "1a", 0.9158, 0.3058, 0.6661], ["O", "1a", 0.973, 0.6416, 0.6161], ["O", "1a", 0.982, 0.6253, 0.115]], "relaxed_in": "r²SCAN", "starting_structure": "a calculated one from the Materials Project"}, "values": {"mean_charges_e": {"Ba": 1.65, "Ti": 2.3, "O": -1.23}, "charges_of_unlike_sites_e": {"Ti1": 2.31, "Ti2": 2.29, "Ti3": 2.3, "Ti4": 2.32, "Ti5": 2.32, "Ti6": 2.34, "Ti7": 2.28, "Ti8": 2.29, "Ti9": 2.24, "Ti10": 2.32, "Ti11": 2.27, "O1": -1.25, "O2": -1.31, "O3": -1.29, "O4": -1.25, "O5": -1.22, "O6": -1.27, "O7": -1.3, "O8": -1.21, "O9": -1.29, "O10": -1.2, "O11": -1.3, "O12": -1.12, "O13": -1.21, "O14": -1.24, "O15": -1.3, "O16": -1.22, "O17": -1.13, "O18": -1.21, "O19": -1.26, "O20": -1.3, "O21": -1.05, "O22": -1.13, "O23": -1.21, "O24": -1.31, "O25": -1.21, "O26": -1.13}, "mean_basin_volumes_Å3": {"Ba": 23.7, "Ti": 7.0, "O": 13.9}}, "ground_state": {"method": "r²SCAN", "program": "our DFT code", "energy_above_hull_meV_per_atom": 35, "magnetic_order": "none"}, "notes_on_the_results": {"notes": ["The remaining notes are on the crystal's structure and ground state.", "Another structure of this formula, one from the Materials Project in space group P1 too but with its atoms arranged differently, lies 12 meV per atom below the crystal."]}, "run_times": {"this_property": ["Our DFT code, r²SCAN single point with Bader charges (41 atoms, 80 k-points): 68 s on 16 vCPUs (AMD EPYC)."]}}